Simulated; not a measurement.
{"formula": "CoS", "space_group": "P6_3/m", "property": "Bader charges", "method": {"name": "r²SCAN, with Bader's analysis of the density", "program": "our DFT code", "known_error": "In our tests on over 100 crystals, our DFT code's and VASP's mean charges of an element differed by 0.01 e in the median, and by about 0.3 e at most, in perchlorates, where our DFT code's match a calculation with all the electrons."}, "notes": ["A Bader charge is not an oxidation state: in a salt it's usually smaller, and in an alloy it also counts how the atoms share the space.", "Our own script averages the atoms' charges, and gives any maximum of the density on a bond between two like atoms of a non-metal or metalloid to those atoms.", "Electrons between the atoms, as in an electride, count as an atom's unless the density has a maximum there.", "The remaining notes are on the crystal's structure and ground state.", "Without a U, r²SCAN can turn an insulating sulfide or selenide with moments into a metal, as r²SCAN did GaV₄S₈ in our tests, though most such metals had no gap in HSE06 either.", "r²SCAN can give a metal moments that are too large, or that the real one lacks, and can choose the wrong order."], "caution": "The crystal's structure or ground state is in some doubt; see the notes after the results.", "structure": {"cell": {"a": 8.368, "c": 3.682}, "sites": [["Co", "6h", 0.0462, 0.4231, 0.25], ["S", "6h", 0.1028, 0.7092, 0.25]], "relaxed_in": "r²SCAN", "starting_structure": "a calculated one from the Alexandria database"}, "values": {"mean_charges_e": {"Co": 0.7, "S": -0.7}, "mean_basin_volumes_Å3": {"Co": 12.1, "S": 23.6}}, "ground_state": {"method": "r²SCAN", "program": "our DFT code", "energy_above_hull_meV_per_atom": 129, "magnetic_order": "antiferromagnetic"}, "notes_on_the_results": {"notes": ["The basins leave out 4% of the cell, where the density is under 0.001 electrons per bohr³.", "The remaining notes are on the crystal's structure and ground state.", "The crystal lies 129 meV per atom above another structure of this formula, one from our own calculations in space group F-43m."]}, "run_times": {"this_property": ["Our DFT code, r²SCAN single point with Bader charges (12 atoms, 504 k-points, spin-polarised): 67 s on 16 vCPUs (AMD EPYC)."]}}